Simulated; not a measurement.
{"material": "amorphous Ge₂₈Te₇₂", "family": "selector and phase-change alloys", "design": {"base": "Te", "second": "Ge", "second_percent": 28, "third": null, "third_percent": 0, "fourth": null, "fourth_percent": 0}, "nominal_atomic_percent": {"Ge": 28.0, "Te": 72.0}, "method": "One cell of this glass, which learned potentials quenched from the melt and DFT then relaxed. One cell's values scatter about the glass's. The melts were cooled under a load, which was chosen to bring six trial glasses near their measured densities. So fast a quench leaves more disorder than a real glass has, and the composition may really crystallise or unmix. VASP then calculated the cells in r²SCAN+rVV10 at one k-point, without spin. A cell counts as relaxed if no force is over 0.15 eV/Å. A learned potential proposes how the ions follow a strain or a field, and directions in which it slides are pinned. That can leave one cell's modulus a fifth too high. The moduli are Voigt's averages, an upper bound. Neighbours are counted within 0.4 Å of the sum of their covalent radii but not across four-membered rings, and their means are over the atoms. The mean bond length averages each kind of bond's median. The formation energy is from the elements' crystals and molecules, whose runs had their own cutoff and k-meshes, with no correction. The electrons' responses are plain r²SCAN's. The spectrum is of independent electrons on a finer mesh, with the empty bands raised by HSE06's shift. Tauc's line is fitted where α is 100,000 to 400,000 per cm. The index is at 1550 nm, from that spectrum alone. The index leaves out the defects' absorption, below the Tauc gap or under 0.25 eV in r²SCAN. A nearly gapless cell's index can be a fifth from the others'.", "check_against_measurements": {"summary": "Against measurements on chalcogenide films and glasses, this method's mean error, and its root-mean-square error in a change, were: density 3% low and 4% (32 cases, and 1 with no value); Young's modulus 14% low and 20% (32 cases); index 7% high and 11% (18 cases); dielectric constant κ 4% high and 24% (8 cases, and 2 with no value); Tauc gap 22% low and 29% (27 cases). Over amorphous materials of all sorts, they were 1% high and 2% for 50 bond lengths, and 1% high and 13% for 53 coordination numbers. Between like materials the Tauc gap did no better than predicting no change. There were too few cases to judge dielectric constant κ. No formation energy or thermal conductivity was compared.", "properties": {"density": {"bar": "met", "least_change_taken_as_resolved": "10%"}, "Young's modulus": {"bar": "missed, with an error in a change of 20%, against a bar of 13% and 44% for predicting no change", "least_change_taken_as_resolved": "22%"}, "refractive index": {"bar": "missed, with an error in a change of 11%, against a bar of 3.5% and 22% for predicting no change", "least_change_taken_as_resolved": "13%"}, "mean bond length": {"bar": "missed, with an error in a change of 2.7% among films, against a bar of 2% and 22% for predicting no change", "least_change_taken_as_resolved": "4%"}, "mean coordination number": {"bar": "missed, with an error in a change of 13% (15% among films), against a bar of 10% and 69% for predicting no change", "least_change_taken_as_resolved": "17%"}}, "failed": {"Tauc gap, between like materials": "an error in a change of 29%, against a bar of 9% and 24% for predicting no change"}}, "doubts": ["Its gap in r²SCAN is under 0.25 eV on the spectrum's finer mesh, and defect levels often inflate such a cell's ε∞, which here is 18.8."], "atoms_in_the_cell": {"Ge": 28, "Te": 72}, "density_g_per_cm3": 5.489, "youngs_modulus_gpa": 24.842, "mean_coordination": 2.66, "mean_bond_length_angstrom": 2.711, "formation_energy_ev_per_atom": 0.063, "static_dielectric_constant": 38.433, "refractive_index": 4.967, "tauc_gap_ev": 0.447, "bulk_modulus_gpa": 17.986, "shear_modulus_gpa": 9.782, "electronic_dielectric_constant": 18.773, "hse06_gap_between_levels_at_gamma_ev": 0.735, "failures": [], "structure_from_the_learned_potential": {"cubic_cell_side_angstrom": 14.896, "positions_angstrom": {"Ge": [[14.54, 8.645, 7.807], [0.771, 13.669, 14.22], [2.036, 11.399, 6.201], [7.044, 8.784, 8.511], [6.261, 9.309, 12.492], [11.327, 14.115, 3.286], [9.812, 10.104, 11.372], [11.012, 0.217, 0.875], [12.791, 4.003, 0.168], [9.946, 1.902, 9.069], [12.535, 0.488, 6.716], [2.289, 7.721, 5.099], [2.718, 0.937, 1.026], [7.536, 3.681, 6.667], [4.045, 13.925, 4.423], [0.289, 14.329, 4.008], [3.239, 8.554, 9.548], [12.703, 11.537, 5.498], [1.738, 4.345, 3.021], [5.672, 3.519, 10.922], [5.824, 1.598, 14.14], [11.056, 1.259, 12.393], [14.625, 5.239, 5.942], [1.579, 0.432, 7.907], [12.816, 4.136, 10.749], [12.889, 7.697, 13.005], [10.306, 9.039, 7.601], [10.979, 7.083, 1.597]], "Te": [[0.869, 10.791, 12.056], [3.073, 3.188, 8.744], [5.474, 10.255, 10.113], [3.767, 1.444, 3.383], [12.588, 9.049, 2.0], [10.69, 10.016, 3.964], [4.155, 1.294, 10.496], [10.14, 12.23, 9.894], [7.463, 3.165, 12.892], [14.761, 6.271, 3.542], [7.181, 4.884, 9.036], [8.552, 7.975, 1.87], [5.488, 6.82, 7.625], [12.93, 1.649, 4.163], [2.238, 13.854, 10.166], [12.084, 10.125, 12.674], [3.544, 5.12, 4.974], [1.379, 10.449, 8.925], [13.447, 12.575, 2.936], [7.608, 5.843, 0.395], [10.671, 13.51, 5.991], [8.245, 10.671, 13.394], [12.424, 5.21, 7.317], [2.27, 12.333, 3.444], [14.635, 13.518, 6.71], [1.423, 6.473, 7.54], [9.917, 2.533, 6.522], [0.447, 2.77, 5.336], [4.196, 9.361, 6.28], [6.452, 12.988, 4.123], [3.812, 13.961, 7.038], [11.185, 7.362, 5.83], [8.59, 14.153, 0.3], [2.923, 8.733, 2.344], [3.549, 2.881, 14.405], [7.748, 5.664, 4.977], [5.666, 1.888, 6.371], [3.376, 13.589, 14.72], [9.288, 7.877, 9.826], [5.398, 5.498, 2.892], [7.897, 0.174, 5.504], [0.105, 0.727, 0.981], [13.252, 6.754, 10.624], [11.979, 13.901, 13.593], [11.792, 0.261, 9.776], [10.333, 2.663, 0.245], [5.666, 14.206, 12.735], [7.129, 6.832, 12.54], [0.149, 11.193, 14.789], [9.58, 12.17, 2.418], [7.603, 0.822, 9.355], [13.486, 2.633, 12.766], [11.124, 6.032, 14.023], [14.815, 7.688, 14.804], [2.348, 8.412, 12.15], [10.205, 4.115, 10.465], [14.053, 3.068, 8.772], [14.817, 14.14, 11.749], [5.358, 9.76, 3.223], [11.565, 5.063, 3.186], [8.985, 3.977, 2.996], [8.382, 14.404, 11.646], [0.669, 5.134, 13.934], [4.289, 9.949, 14.034], [12.119, 10.675, 8.475], [3.25, 6.183, 1.136], [8.176, 10.198, 6.614], [0.05, 9.64, 5.283], [6.1, 11.269, 0.932], [6.709, 0.867, 1.592], [4.202, 5.538, 11.901], [1.763, 4.507, 10.956]]}}, "structure_relaxed_by_dft": {"cubic_cell_side_angstrom": 15.028, "positions_angstrom": {"Ge": [[14.725, 8.948, 7.757], [0.798, 13.777, 14.236], [2.333, 11.437, 6.179], [7.24, 8.838, 8.677], [6.187, 9.385, 12.664], [11.279, 13.704, 2.855], [9.722, 10.026, 11.557], [10.732, 0.168, 0.86], [12.978, 4.073, 0.226], [10.076, 1.852, 9.272], [12.648, 0.551, 6.606], [2.444, 7.733, 5.222], [2.593, 0.999, 1.094], [7.627, 3.752, 6.77], [4.074, 14.171, 4.509], [0.334, 14.419, 3.954], [3.357, 8.778, 9.487], [13.073, 11.625, 5.492], [1.896, 4.428, 3.187], [5.66, 3.517, 10.992], [5.777, 1.736, 14.306], [11.243, 1.255, 12.575], [14.83, 5.424, 6.144], [1.585, 0.485, 7.991], [12.884, 4.177, 10.891], [12.911, 7.702, 13.096], [10.58, 9.141, 7.709], [11.129, 7.107, 1.588]], "Te": [[0.834, 10.908, 11.958], [3.114, 3.07, 8.688], [5.653, 10.377, 10.227], [3.615, 1.545, 3.477], [12.816, 9.048, 2.002], [10.818, 9.983, 3.845], [4.206, 1.219, 10.599], [10.067, 12.175, 10.112], [7.428, 3.27, 13.005], [15.002, 6.355, 3.684], [7.275, 4.943, 9.136], [8.712, 8.046, 1.998], [5.636, 6.921, 7.84], [13.422, 2.02, 4.369], [2.254, 13.96, 10.219], [12.029, 10.098, 12.792], [3.75, 5.215, 5.107], [1.496, 10.705, 8.892], [13.66, 12.546, 2.858], [7.585, 6.109, 0.37], [10.789, 13.849, 5.428], [8.225, 10.568, 13.71], [12.554, 5.265, 7.416], [2.389, 12.511, 3.442], [14.699, 13.65, 6.655], [1.455, 6.766, 7.728], [10.015, 2.543, 6.729], [0.666, 2.923, 5.675], [4.357, 9.429, 6.34], [6.475, 13.261, 4.198], [3.805, 14.121, 7.134], [11.602, 7.598, 5.902], [8.371, 14.169, 0.321], [2.915, 8.673, 2.332], [3.412, 2.907, 14.523], [8.068, 5.747, 5.141], [5.779, 1.933, 6.387], [3.34, 13.818, 14.899], [9.47, 7.844, 9.854], [5.594, 5.636, 2.971], [8.066, 0.264, 5.586], [14.992, 0.612, 0.879], [13.412, 6.773, 10.727], [12.042, 14.018, 13.954], [11.927, 0.219, 10.023], [10.286, 2.641, 0.385], [5.663, 14.482, 12.848], [6.866, 6.857, 12.661], [0.201, 11.292, 14.75], [9.532, 11.864, 2.153], [7.707, 0.833, 9.455], [13.669, 2.721, 12.929], [11.201, 5.967, 14.166], [14.874, 7.899, 14.873], [2.305, 8.532, 12.089], [10.271, 3.99, 10.824], [14.01, 3.061, 8.837], [15.003, 14.436, 11.812], [5.368, 9.678, 3.003], [11.741, 5.128, 3.243], [9.19, 4.017, 3.113], [8.347, 14.624, 11.846], [0.459, 5.258, 14.334], [4.129, 10.054, 14.075], [12.184, 10.945, 8.704], [3.402, 6.046, 1.238], [8.353, 10.167, 6.731], [0.208, 9.858, 5.208], [5.993, 11.36, 0.837], [6.535, 0.81, 1.615], [3.974, 5.416, 11.892], [1.639, 4.288, 10.688]]}}, "run_times": ["melt and quench on a learned NEP in LAMMPS, and an anneal on PET-MAD-S 1.6, 6 runs (100 atoms): 1,049 to 1,084 s each on 4 vCPUs (AMD EPYC).", "r²SCAN+rVV10 relaxation in VASP, 6 runs (100 atoms): 539 to 1,842 s each on 16 vCPUs (AMD EPYC, Intel Xeon).", "r²SCAN response to a field in VASP, 3 runs (100 atoms): 1,790 to 3,876 s each on 16 vCPUs (AMD EPYC, Intel Xeon).", "r²SCAN+rVV10 force constants in VASP, 3 runs (100 atoms): 536 to 928 s each on 16 vCPUs (AMD EPYC).", "r²SCAN+rVV10 elastic constants in VASP, 6 runs (100 atoms): 1,263 to 1,874 s each on 16 vCPUs (AMD EPYC, Intel Xeon).", "HSE06 levels in VASP, 4 runs (100 atoms): 171 to 258 s each on 16 vCPUs (Intel Xeon).", "r²SCAN optical spectrum in VASP, 4 runs (100 atoms): 585 to 1,044 s each on 16 vCPUs (AMD EPYC, Intel Xeon).", "r²SCAN response to a field in VASP, with no result: 316 s on 16 vCPUs (AMD EPYC)."]}